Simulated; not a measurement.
{"formula": "CuPdSbS3", "space_group": "P2_12_12_1", "property": "self-trapping of a carrier as a small polaron", "of": {"carrier": "hole"}, "method": {"name": "r²SCAN supercell at one k-point, searched from several distortions in PBEsol, with the carrier's self-interaction avoided by taking its energy from an orbital of the distorted, neutral cell and its forces from a run with a twentieth of it", "program": "VASP 6.6.1, with our DFT code for the permittivities", "known_error": "In 34 cases in oxides and halides, of which only three were free holes, it agreed with measurement on whether a carrier traps itself."}, "notes": ["Only a few of the crystal's bonds and sites were distorted, so a trap elsewhere isn't ruled out.", "The values leave out spin–orbit coupling.", "The remaining notes are on the crystal's structure and ground state.", "r²SCAN puts Cu's and Ag's filled d levels too high, so such a compound's gap is typically 0.6 to 1.1 eV too narrow, and can close."], "values": {"trapping_energy_eV": 0.0}, "structure": {"cell": {"a": 5.013, "b": 7.557, "c": 12.714}, "sites": [["Cu", "4a", 0.0266, 0.1184, 0.4361], ["Pd", "4a", 0.0059, 0.6303, 0.7508], ["Sb", "4a", 0.0417, 0.1241, 0.1278], ["S", "4a", 0.2203, 0.1284, 0.9134], ["S", "4a", 0.2284, 0.6295, 0.9161], ["S", "4a", 0.2491, 0.379, 0.7054]], "relaxed_in": "r²SCAN", "starting_structure": "a calculated one from the Open Quantum Materials Database"}, "ground_state": {"method": "r²SCAN", "program": "our DFT code", "energy_above_hull_meV_per_atom": 0, "magnetic_order": "none"}, "notes_on_the_results": {"notes": ["The supercell has 96 atoms, and its images lie 12.6 Å apart. In that cell, at one mean-value k-point, away from Γ, VASP relaxed eight starting distortions with PBEsol, in which none bound the hole, and then the likeliest of them with r²SCAN. In r²SCAN, at that k-point, the undistorted cell's highest filled orbital is 40% on Cu, 34% on S, 20% on Pd and 7% on Sb, counting only what lies within spheres about the atoms.", "No self-trapped hole was found. From the likeliest starting structure it spread too far to count as localised in both functionals, even when the forces that it exerts on the atoms were artificially increased. So the trapping energy is given as 0. A large polaron, wider than the cell, isn't ruled out.", "A starting distortion around a single atom was calculated for Cu, S, Pd and Sb. A lower state may have been missed, since the starting structures covered two of the three sites of S."]}, "run_times": {"this_property": ["Our DFT code, r²SCAN single point (24 atoms, 24 k-points): 25 s on 4 vCPUs (Intel Xeon 6975P-C).", "Our DFT code, r²SCAN DFPT Γ-point phonons, permittivity and Born charges with their ground state (24 atoms, 96 k-points, further k-points of its own for the field's response): 9.1 min on 16 vCPUs (Intel Xeon)."]}}